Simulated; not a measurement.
{"formula": "CaCdSiO4", "space_group": "Pnma", "property": "spin–orbit splittings at the band edges", "method": {"name": "r²SCAN with spin–orbit coupling", "program": "dft", "known_error": "In our tests on 11 semiconductors with no atom heavier than tellurium, r²SCAN's split-off energies were typically 5% under the measured ones (in Carrier and Wei, arXiv:cond-mat/0403409), while its gaps are usually too narrow, and its spin splittings have had only one test against measurement (Sakano et al., arXiv:1205.3005)."}, "notes": ["The bands, and so the gap, were made self-consistent with spin–orbit coupling, with no atom moved.", "The crystal has an inversion, which with time reversal keeps every level twofold, so no band's spins are split.", "The remaining notes are on the crystal's structure and ground state.", "The gap in r²SCAN is typically 20 to 30% too narrow, by our tests."], "structure": {"cell": {"a": 11.283, "b": 6.632, "c": 5.045}, "sites": [["Ca", "4c", 0.2208, 0.25, 0.4883], ["Cd", "4a", 0, 0, 0], ["Si", "4c", 0.4055, 0.25, 0.9248], ["O", "4c", 0.041, 0.25, 0.7036], ["O", "4c", 0.4066, 0.25, 0.2474], ["O", "8d", 0.1604, 0.5525, 0.2951]], "relaxed_in": "r²SCAN", "starting_structure": "a guess, made by putting other elements into another crystal's structure, and relaxing or resizing it with learned potentials"}, "values": {"r²SCAN_gap_without_the_coupling_eV": 3.15, "r²SCAN_gap_with_the_coupling_eV": 3.15, "valence_top_at": "Γ", "conduction_bottom_at": "Γ", "valence_spin_splitting_meV": 0, "valence_spin_splitting_coefficient_α_eV_Å": 0, "conduction_spin_splitting_meV": 0, "conduction_spin_splitting_coefficient_α_eV_Å": 0}, "ground_state": {"method": "r²SCAN", "program": "dft", "energy_above_hull_meV_per_atom": 0, "magnetic_order": "none"}, "notes_on_the_results": {"notes": ["Without the coupling, neither edge is a threefold level that lies clear of the other bands, so no split-off energy is given."]}, "run_times": {"this_property": ["r²SCAN+SOC single point with band energies (28 atoms, 24 k-points, with a search for the band edges over many further k-points): 13 s on 16 vCPUs (AMD EPYC)."]}}